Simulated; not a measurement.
{"formula": "AgCuF4", "space_group": "P2_1/c", "property": "phonon spectrum", "method": {"name": "harmonic phonons by finite displacements in r²SCAN", "program": "The DFT code for the forces and phonopy 4.13 for the dynamical matrices, with our own scripts for the force constants, their interpolation and the sums", "known_error": "In our tests of r²SCAN on magnetic insulators, mostly with a U, the highest optical frequency at Γ, without any longitudinal shift, was typically 1% from the measured one and at worst 35% (17 crystals), and the entropy, which lacks the spins' part, up to 22% too low (4). Those tests had phonopy's usual interpolation, and not this one, which hasn't been tested against measurement. It's least sure for the softest sound waves, which it can make too stiff or too soft, and so for the displacements, above all in layers, chains or molecules."}, "notes": ["The force constants are from frozen waves at 8 distinct wavevectors, on a superlattice that is at least 10 Å across.", "Its magnetic state has less symmetry than its space group, as has any distortion that comes with it, which can split modes, and where it makes two kinds of one named point, the softer is listed.", "The sums over the modes are given whether or not the crystal survives to each temperature, and leave out anharmonicity, thermal expansion and the spins' part.", "An instability between the calculated wavevectors could be missed, as could a weak one to a uniform strain.", "The Debye temperature is that of a Debye spectrum with the same mean frequency, and can lie far from the usual one, which rests on the sound waves.", "Wavevectors q are in the reciprocal axes of the conventional cell.", "The remaining notes are on the crystal's structure and ground state.", "r²SCAN can choose the wrong magnetic order, or give one to a crystal that really has none."], "caution": "Some of these results are doubtful; see the notes after them.", "structure": {"cell": {"a": 5.592, "b": 5.127, "c": 5.709, "beta": 107.51}, "sites": [["Ag", "2a", 0, 0, 0], ["Cu", "2d", 0.5, 0, 0.5], ["F", "4e", 0.1898, 0.1708, 0.4346], ["F", "4e", 0.3532, 0.6864, 0.7015]], "relaxed_in": "r²SCAN", "starting_structure": "a calculated one, made by putting other elements into a structure from the Materials Project or the Crystallography Open Database and relaxing it with the learned potential PET-OMat"}, "values": {"has_imaginary_modes": false, "highest_frequency_cm-1": 538, "optical_frequencies_at_gamma_cm-1": [72, 76, 78, 104, 104, 122, 122, 143, 145, 161, 180, 181, 186, 190, 190, 198, 200, 222, 229, 271, 289, 305, 315, 322, 348, 359, 360, 436, 440, 446, 451, 537, 538], "frequencies_at_zone_boundary_cm-1": {"q = (1/2, 0, 0)": [47, 58, 64, 68, 85, 106, 129, 129, 132, 142, 147, 150, 158, 164, 167, 172, 183, 189, 196, 203, 227, 254, 269, 270, 293, 319, 321, 325, 359, 360, 434, 444, 499, 503, 507, 509], "q = (0, 0, 1/2)": [48, 48, 53, 53, 99, 99, 118, 118, 134, 134, 148, 148, 165, 165, 167, 167, 193, 193, 218, 218, 223, 223, 264, 264, 327, 327, 337, 337, 360, 360, 429, 429, 454, 454, 537, 537], "q = (1/2, 1/2, 1/2)": [51, 51, 76, 76, 81, 81, 108, 108, 111, 111, 139, 139, 160, 160, 173, 173, 184, 184, 203, 203, 239, 239, 279, 279, 322, 322, 323, 323, 365, 365, 443, 443, 451, 451, 537, 537], "q = (0, 1/2, 1/2)": [54, 54, 79, 79, 110, 110, 126, 126, 133, 133, 146, 146, 150, 150, 169, 169, 190, 190, 199, 199, 250, 250, 272, 272, 307, 307, 323, 323, 360, 360, 438, 438, 501, 501, 505, 505], "q = (1/2, 1/2, 0)": [58, 61, 70, 71, 90, 90, 114, 115, 116, 117, 139, 141, 152, 153, 165, 165, 199, 200, 212, 212, 228, 229, 264, 272, 322, 327, 341, 347, 359, 360, 421, 422, 460, 463, 537, 537], "q = (0, 1/2, 0)": [61, 61, 66, 67, 78, 79, 119, 120, 130, 131, 142, 142, 155, 157, 164, 164, 190, 193, 208, 210, 238, 238, 284, 285, 310, 312, 332, 333, 356, 357, 433, 433, 498, 500, 505, 508], "q = (1/2, 0, 1/2)": [63, 63, 73, 73, 96, 96, 115, 115, 134, 134, 148, 148, 154, 154, 168, 168, 186, 186, 204, 204, 230, 230, 288, 288, 311, 311, 336, 336, 354, 354, 431, 431, 502, 502, 507, 507]}, "dispersion_cm-1": {"(ζ, 0, 0)": {"ζ = 0": [0, 0, 0, 72, 76, 78, 104, 104, 122, 122, 143, 145, 161, 180, 181, 186, 190, 191, 198, 200, 222, 229, 271, 289, 305, 315, 322, 348, 359, 360, 436, 440, 446, 451, 537, 538], "ζ = 1/4*": [33, 40, 56, 75, 85, 88, 105, 115, 119, 134, 143, 147, 164, 171, 175, 183, 189, 195, 202, 205, 219, 227, 280, 290, 290, 314, 318, 337, 359, 362, 435, 445, 465, 469, 529, 529], "ζ = 1/2": [47, 58, 64, 68, 85, 106, 129, 129, 132, 142, 147, 150, 158, 164, 167, 172, 183, 189, 196, 203, 227, 254, 269, 270, 293, 319, 321, 325, 359, 360, 434, 444, 499, 503, 507, 509]}, "(0, ζ, 0)": {"ζ = 0": [0, 0, 0, 72, 76, 78, 104, 104, 122, 122, 143, 145, 161, 180, 181, 186, 190, 191, 198, 200, 222, 229, 271, 289, 305, 315, 322, 348, 359, 360, 436, 440, 446, 451, 537, 538], "ζ = 1/4*": [31, 47, 57, 70, 76, 80, 95, 107, 131, 137, 140, 151, 156, 164, 174, 178, 189, 191, 199, 215, 226, 228, 293, 295, 297, 303, 320, 349, 358, 358, 433, 438, 466, 468, 526, 530], "ζ = 1/2": [61, 61, 66, 67, 78, 79, 119, 120, 130, 131, 142, 142, 155, 157, 164, 164, 190, 193, 208, 210, 238, 238, 284, 285, 310, 312, 332, 333, 356, 357, 433, 433, 498, 500, 505, 508]}, "(0, 0, ζ)": {"ζ = 0": [0, 0, 0, 72, 76, 78, 104, 104, 122, 122, 143, 145, 161, 180, 181, 186, 190, 191, 198, 200, 222, 229, 271, 289, 305, 315, 322, 348, 359, 360, 436, 440, 446, 451, 537, 538], "ζ = 1/4*": [24, 28, 67, 68, 71, 87, 106, 109, 119, 138, 144, 153, 163, 171, 176, 181, 195, 196, 199, 201, 222, 227, 276, 282, 304, 319, 327, 348, 359, 364, 430, 438, 447, 453, 537, 537], "ζ = 1/2": [48, 48, 53, 53, 99, 99, 118, 118, 134, 134, 148, 148, 165, 165, 167, 167, 193, 193, 218, 218, 223, 223, 264, 264, 327, 327, 337, 337, 360, 360, 429, 429, 454, 454, 537, 537]}}, "density_of_states": {"bin_width_cm-1": 40, "percent_of_modes": [1, 10, 11, 15, 14, 9, 4, 8, 9, 3, 5, 5, 4, 4]}, "mean_frequency_cm-1": 237, "mean_frequency_by_element_cm-1": {"Ag": 140, "Cu": 220, "F": 266}, "debye_temperature_of_the_mean_frequency_K": 455, "widest_gap_cm-1": 55, "branch_groups": [{"branches": 22, "range_cm-1": [0, 254], "kinetic_energy_percent": {"F": 57, "Ag": 24, "Cu": 19}}, {"branches": 8, "range_cm-1": [263, 366], "kinetic_energy_percent": {"F": 83}}, {"branches": 6, "range_cm-1": [421, 538], "kinetic_energy_percent": {"F": 80, "Cu": 18}}], "zero_point_energy_meV_per_atom": 44.1, "vibrational_free_energy_meV_per_atom": {"50 K": 44, "100 K": 41, "200 K": 26, "298 K": 1, "600 K": -114, "1000 K": -326}, "vibrational_entropy_J_per_K_mol_atoms": {"50 K": 2.8, "100 K": 8.8, "200 K": 19.8, "298 K": 28.0, "600 K": 44.2, "1000 K": 56.7}, "isochoric_heat_capacity_J_per_K_mol_atoms": {"50 K": 5.5, "100 K": 12.2, "200 K": 19.2, "298 K": 21.9, "600 K": 24.1, "1000 K": 24.6}, "isochoric_specific_heat_at_298_K_J_per_g_K": 0.53, "mean_on_site_force_constant_N_per_m": {"Ag": 187, "Cu": 252, "F": 100}, "rms_displacement_along_one_axis_at_298_K_Å": {"Ag": 0.105, "Cu": 0.096, "F": 0.13}, "rms_displacement_along_one_axis_at_0_K_Å": {"Ag": 0.041, "Cu": 0.043, "F": 0.068}, "rms_displacement_by_axis_at_298_K_Å": {"Ag": {"a": 0.101, "b": 0.105, "c": 0.12}, "Cu": {"a": 0.092, "b": 0.097, "c": 0.106}, "F": {"a": 0.126, "b": 0.133, "c": 0.14}}}, "ground_state": {"method": "r²SCAN", "program": "dft", "energy_above_hull_meV_per_atom": 12, "magnetic_order": "antiferromagnetic", "kind_of_order_is_decided_in_this_method": false}, "notes_on_the_results": {"notes": ["For the interpolation, each force constant is shared among its pair's periodic images, with weights that fall as the seventh power of their distance, and the shares are then adjusted to meet Born and Huang's conditions of rotational invariance and zero stress. That leaves the modes at the superlattice's own wavevectors as they were calculated.", "With so small a gap the electrons are smeared by 0.15 eV, as a metal's are, which can put some of them across it.", "The band gap in r²SCAN is too small for Born charges, so the LO–TO splitting is left out near Γ, and the top of each band of modes may be too low. So may the highest frequency, and any gap between the bands may be too wide or not be real.", "The zone's boundary is listed only where a wave doubles the cell. The softest mode there has 61% of its kinetic energy on Ag and 39% on F. F moves furthest.", "The forces are those of its calculated antiferromagnetic order at 0 K.", "The dispersion's lines are in the reciprocal axes of the conventional cell, and run from Γ up to the wave that doubles the primitive cell. A point with * is interpolated, which is least sure for the lowest branches, and can make a real mode imaginary, or an imaginary one real. Without the LO–TO splitting, its longitudinal modes may be too low at ζ = 0, and any interpolated point is less sure.", "The remaining notes are on the crystal's structure and ground state.", "The magnetic order is undecided, since a last start reached a state below the one that is given, and no other orders were tried there.", "Relaxed from the opposed order's symmetrised structure and larger moments, the crystal reaches a state with parallel spins that lies 33 meV per Ag or Cu atom below the state that is given.", "Without a U, the gap in r²SCAN of a compound with moments on an open d shell can be several times too narrow."]}, "run_times": {"this_property": ["r²SCAN single point, 163 runs (spin-polarised): from 48 s (24 atoms, 240 k-points) to 4.7 min (48 atoms, 120 k-points) on 16 vCPUs (AMD EPYC), summing to 5.6 h.", "phonopy, phonon spectrum and thermal properties from given force constants (12 atoms): 2 s on 4 vCPUs (AMD EPYC).", "phonopy, phonon spectrum and thermal properties from given force constants (12 atoms): 1 s on 1 vCPU (Intel Xeon).", "phonopy, phonon density of states from given force constants (12 atoms): 1 s on 1 vCPU (Intel Xeon).", "phonopy, phonon dispersion from given force constants (12 atoms): 1 s on 1 vCPU (Intel Xeon).", "Together these used 90 vCPU-hours."]}}